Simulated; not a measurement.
{"material": "amorphous SiO₂/largely crystalline HfO₂ with an oxide layer of 50% Ba and 50% Y, at 3.6×10¹⁴ cations/cm²", "family": "thinner and thicker dipole layers between amorphous silica and largely crystalline hafnia", "design": {"dopant": "Y", "codopant": "Ba", "share": 50, "cations": 4}, "added_cations_1e14_per_cm2": {"Ba": 1.81, "Y": 1.81}, "method": "Learned potentials made this structure. NEP89 quenched the two films, and PET-MAD relaxed them, and then, with every mass set to 25 u, melted the middle of the stack at 5000 K, held it at 3200 K for 4.5 ps, cooled it to 1400 K in 9 ps and then to 100 K, and relaxed it. r²SCAN at 500 eV (PAW, Γ point, dipole correction) then relaxed it for up to 12 steps, towards 0.12 eV/Å. Atoms tagged 0 stayed where the potentials put them, and those tagged 2 moved as one body. The undoped stacks' and crystalline oxides' values were calculated beforehand in the DFT code, with the same PAW files. A threshold shift is the vacuum step of a blank, which is the same stack with a layer of HfO₂, less this stack's. The blank's layer has as many cations as this one. What HSE06 adds to the blank is taken from a blank with eight. No cell was tested for whether bonds still join the silica to the hafnia.", "check_against_measurements": "At this dose the method failed its check. With La, Al and Y, mean shifts from the blank were 0.165 V off, where predicting no shift gives 0.166, though the three came out in the measured order. From the stack with no layer, which wasn't the check's zero, they were 0.05 V off. The measured values were interpolated or scaled from other doses, and the other elements and quantities are unchecked at this one. No measured shift was compared for Ba. Measured with Y alone, in other stacks: −0.14 V for 0.1 nm of its oxide, and −0.22 V for 0.7 nm (Zheng et al., IEEE Transactions on Electron Devices, 2022).", "limits": "There is no silicon channel, gate metal or fixed charge, and the layer was put at the interface by hand. The potentials have no explicit long-range electrostatics. PET-MAD's energies favour large dipoles more than r²SCAN's do, so it probably exaggerates differences between layers. The slab's free faces can set its gap. The melt's height is fixed by an assumed volume for each oxide, which the added thickness mostly repeats.", "note": "This is one small glass. Its step scatters from glass to glass by 0.6 to 1.2 V, depending on the layer, so only the mean of many is a prediction. A state's shares are as the DFT code divides it among the atoms, and another division would give other shares.", "zero_of_the_shifts": "The blank only adds HfO₂ to HfO₂, which should shift nothing, yet its vacuum step lies 0.21 ± 0.05 V from that of the stack with no layer, for an unknown cause. So the zero of these shifts is unsure by about that much, and those from the blank were mostly more negative than the measured ones.", "threshold_shift_of_all_cells_V": {"mean": -0.535, "standard_error": 0.074, "cells": 128, "mean_from_the_stack_with_no_layer": -0.322}, "r2SCAN": {"vacuum_step_hafnia_less_silica_eV": -2.359, "slab_gap_eV": 2.953, "highest_filled_state_shares": {"Si": 0.03, "O": 0.95, "Hf": 0.0, "Ba": 0.02, "Y": 0.01}, "lowest_empty_state_shares": {"Si": 0.0, "O": 0.39, "Hf": 0.61, "Ba": 0.0, "Y": 0.0}, "threshold_shift_V": 0.144, "largest_force_left_eV_per_angstrom": 0.086, "dopants": {"Ba": {"effective_coordination_number": 6.0, "oxygen_bond_angstrom": 2.732, "share_of_its_oxygens_on_Si": 0.69, "share_of_its_oxygens_on_Hf": 0.5}, "Y": {"effective_coordination_number": 4.9, "oxygen_bond_angstrom": 2.217, "share_of_its_oxygens_on_Si": 0.82, "share_of_its_oxygens_on_Hf": 0.36}}, "Si_O_Si_bridges": 42, "oxygens_on_one_Si": 12, "O_O_bonds": 0}, "structure_from_the_learned_potentials": {"cell_angstrom": [10.5, 10.5, 28.0], "elements": "Si O Si Si Si O O Si O O Si O O O O O Si O Si O O O O Si O Si Si O O O O Si O O O Si Si Si O O O Si Si Si Si O Si O O O O O O Si O O Si O O O O O O O O O Si O O Si O O Hf Hf O O O O Hf O Hf O O O O O O O Hf O O O O Hf Hf O O O Hf Hf O O Hf Hf O O O Hf O O O O O O O Hf Hf O Hf O O O O O O O O Hf O Hf O Hf Hf O O Hf O Hf O Hf O Hf Hf O Ba O O Y Ba O Y O O", "tags": "000101000001100001110101011000110100001110110110101011000011010011101011212221211122111211212222122122212211221122212211112211121211211221221111111111111", "positions_angstrom": [[4.517, 4.554, 6.161], [3.075, 4.313, 6.855], [4.161, 9.939, 6.178], [6.055, 8.753, 11.859], [8.043, 7.101, 6.244], [4.191, 1.002, 10.169], [4.951, 3.144, 5.505], [3.866, 0.668, 8.659], [1.1, 3.578, 8.521], [8.564, 9.489, 8.61], [5.426, 1.963, 6.522], [9.394, 10.442, 10.945], [2.3, 4.482, 12.855], [9.339, 2.092, 8.25], [1.422, 2.11, 6.414], [8.844, 5.83, 5.648], [1.598, 0.598, 6.995], [3.875, 2.181, 12.525], [6.147, 9.678, 14.757], [7.286, 8.87, 10.801], [9.036, 8.365, 6.306], [4.859, 4.677, 12.083], [6.899, 2.22, 7.087], [8.87, 4.41, 14.546], [2.257, 0.732, 8.473], [5.794, 5.665, 11.155], [8.767, 9.183, 10.159], [7.51, 6.721, 7.742], [4.508, 1.939, 7.876], [8.569, 0.456, 6.353], [9.567, 6.02, 11.794], [10.469, 7.339, 11.598], [5.689, 4.797, 7.268], [0.672, 6.386, 14.226], [2.621, 10.382, 5.959], [6.006, 6.187, 8.04], [9.541, 4.578, 6.363], [8.461, 1.982, 6.868], [3.314, 6.634, 13.926], [5.582, 5.897, 9.57], [9.896, 7.982, 10.212], [9.264, 9.726, 7.143], [3.772, 3.789, 12.995], [1.965, 6.128, 13.284], [1.624, 3.633, 6.968], [1.212, 0.036, 12.413], [10.178, 10.235, 12.375], [5.227, 0.574, 5.707], [5.592, 7.169, 11.774], [0.638, 4.596, 6.104], [8.872, 3.799, 12.954], [5.017, 7.252, 7.32], [1.497, 6.897, 11.832], [4.871, 1.112, 11.626], [9.304, 4.631, 7.997], [4.519, 5.859, 5.17], [5.155, 7.275, 5.693], [0.322, 10.137, 7.187], [6.542, 8.803, 13.398], [6.267, 0.737, 14.617], [6.736, 7.377, 5.309], [8.748, 10.085, 18.019], [4.384, 8.617, 5.272], [4.37, 9.854, 7.818], [7.632, 3.496, 15.174], [9.566, 3.714, 10.422], [8.824, 4.642, 11.542], [8.979, 3.137, 5.846], [4.95, 9.95, 11.879], [10.008, 3.449, 8.882], [4.716, 9.255, 15.415], [9.336, 0.548, 13.485], [3.795, 2.825, 21.309], [2.09, 6.679, 18.702], [9.038, 1.414, 20.824], [3.797, 1.453, 22.784], [2.048, 3.943, 21.007], [2.624, 0.304, 16.838], [0.296, 2.828, 21.305], [7.29, 2.308, 19.055], [5.373, 1.344, 18.767], [7.273, 5.002, 11.262], [5.544, 1.414, 20.823], [3.793, 6.713, 22.755], [2.075, 2.99, 16.971], [0.24, 7.764, 19.192], [5.878, 10.216, 17.745], [2.05, 9.2, 20.995], [5.448, 6.259, 18.606], [5.465, 2.475, 17.07], [7.296, 4.274, 22.828], [0.534, 5.396, 18.334], [3.792, 4.271, 22.83], [0.298, 8.083, 21.276], [5.544, 5.421, 22.393], [9.044, 3.94, 21.013], [9.094, 2.416, 17.16], [3.801, 9.509, 22.814], [9.048, 0.158, 22.401], [0.199, 9.114, 17.5], [5.543, 3.941, 21.018], [0.298, 4.273, 22.822], [7.298, 8.08, 21.28], [4.01, 3.788, 16.674], [0.295, 6.713, 22.747], [5.541, 6.668, 20.801], [3.805, 2.671, 19.115], [9.035, 6.314, 18.667], [5.553, 9.198, 20.998], [2.048, 6.673, 20.797], [9.141, 7.649, 17.14], [5.694, 4.98, 16.855], [7.293, 1.455, 22.785], [0.3, 9.511, 22.814], [0.297, 1.454, 22.775], [9.263, 1.316, 18.777], [3.8, 8.081, 21.277], [7.293, 6.713, 22.756], [7.29, 3.691, 17.289], [3.868, 7.757, 19.161], [8.905, 4.947, 17.16], [10.293, 3.878, 15.165], [9.04, 6.669, 20.798], [7.302, 9.51, 22.819], [7.193, 5.139, 18.879], [3.539, 5.364, 18.05], [0.552, 0.212, 18.685], [2.047, 5.421, 22.386], [5.556, 7.631, 17.223], [7.293, 2.827, 21.311], [0.348, 2.684, 19.096], [7.284, 8.826, 17.495], [9.045, 5.421, 22.388], [2.086, 8.136, 17.322], [7.358, 7.676, 19.168], [5.55, 0.159, 22.402], [2.051, 1.417, 20.822], [0.133, 3.791, 17.146], [9.048, 9.198, 20.996], [2.051, 0.159, 22.4], [3.748, 0.08, 18.998], [2.208, 1.401, 18.524], [3.893, 9.269, 17.323], [0.149, 9.452, 15.634], [5.582, 6.49, 14.614], [8.358, 5.922, 14.522], [4.09, 3.8, 14.648], [7.622, 1.836, 13.458], [1.545, 1.15, 14.506], [6.343, 1.698, 11.756], [9.58, 7.727, 14.752], [9.956, 8.529, 12.667], [7.428, 8.953, 15.539]]}, "structure_after_r2SCAN": {"cell_angstrom": [10.5, 10.5, 28.0], "elements": "Si O Si Si Si O O Si O O Si O O O O O Si O Si O O O O Si O Si Si O O O O Si O O O Si Si Si O O O Si Si Si Si O Si O O O O O O Si O O Si O O O O O O O O O Si O O Si O O Hf Hf O O O O Hf O Hf O O O O O O O Hf O O O O Hf Hf O O O Hf Hf O O Hf Hf O O O Hf O O O O O O O Hf Hf O Hf O O O O O O O O Hf O Hf O Hf Hf O O Hf O Hf O Hf O Hf Hf O Ba O O Y Ba O Y O O", "tags": "000101000001100001110101011000110100001110110110101011000011010011101011212221211122111211212222122122212211221122212211112211121211211221221111111111111", "positions_angstrom": [[4.517, 4.554, 6.161], [3.075, 4.313, 6.855], [4.161, 9.939, 6.178], [6.333, 8.602, 11.863], [8.043, 7.101, 6.244], [4.338, 0.869, 10.168], [4.951, 3.144, 5.505], [3.866, 0.668, 8.659], [1.1, 3.578, 8.521], [8.564, 9.489, 8.61], [5.426, 1.963, 6.522], [9.645, 10.296, 10.899], [2.66, 4.312, 12.814], [9.339, 2.092, 8.25], [1.422, 2.11, 6.414], [8.844, 5.83, 5.648], [1.598, 0.598, 6.995], [4.197, 2.001, 12.544], [6.721, 9.43, 14.756], [7.539, 8.692, 10.79], [9.036, 8.365, 6.306], [5.169, 4.502, 12.056], [6.899, 2.22, 7.087], [9.361, 4.142, 14.559], [2.257, 0.732, 8.473], [6.002, 5.573, 11.139], [8.969, 9.065, 10.1], [7.51, 6.721, 7.742], [4.508, 1.939, 7.876], [8.569, 0.456, 6.353], [9.797, 5.967, 11.84], [10.759, 7.212, 11.474], [5.689, 4.797, 7.268], [1.1, 6.183, 14.129], [2.621, 10.382, 5.959], [6.006, 6.187, 8.04], [9.541, 4.578, 6.363], [8.461, 1.982, 6.868], [3.712, 6.538, 13.678], [5.69, 5.834, 9.583], [10.109, 7.857, 10.109], [9.264, 9.726, 7.143], [4.117, 3.613, 12.984], [2.347, 5.972, 13.13], [1.624, 3.633, 6.968], [1.594, -0.143, 12.195], [10.553, 10.091, 12.256], [5.227, 0.574, 5.707], [5.811, 7.051, 11.792], [0.638, 4.596, 6.104], [9.169, 3.686, 12.934], [5.017, 7.252, 7.32], [1.771, 6.685, 11.671], [5.145, 0.958, 11.568], [9.304, 4.631, 7.997], [4.519, 5.859, 5.17], [5.155, 7.275, 5.693], [0.322, 10.137, 7.187], [6.958, 8.604, 13.351], [6.822, 0.49, 14.602], [6.736, 7.377, 5.309], [9.425, 9.629, 18.002], [4.384, 8.617, 5.272], [4.37, 9.854, 7.818], [8.213, 3.121, 15.18], [9.68, 3.662, 10.434], [9.036, 4.598, 11.578], [8.979, 3.137, 5.846], [5.245, 9.81, 11.888], [10.008, 3.449, 8.882], [5.328, 8.944, 15.445], [9.797, 0.391, 13.435], [4.498, 2.333, 21.261], [2.756, 6.22, 18.65], [9.741, 0.922, 20.776], [4.5, 0.961, 22.736], [2.751, 3.451, 20.959], [3.224, -0.167, 16.827], [0.999, 2.336, 21.257], [7.979, 1.857, 19.009], [6.058, 0.913, 18.719], [7.508, 4.992, 11.273], [6.247, 0.922, 20.775], [4.496, 6.22, 22.707], [2.729, 2.543, 16.895], [0.921, 7.301, 19.137], [6.564, 9.757, 17.774], [2.753, 8.708, 20.947], [6.14, 5.828, 18.54], [6.103, 2.046, 17.029], [7.999, 3.781, 22.78], [1.228, 4.953, 18.215], [4.495, 3.778, 22.782], [1.002, 7.591, 21.228], [6.247, 4.929, 22.345], [9.747, 3.448, 20.965], [9.785, 1.962, 17.083], [4.504, 9.017, 22.766], [9.751, -0.334, 22.353], [0.884, 8.673, 17.428], [6.246, 3.449, 20.97], [1.001, 3.781, 22.774], [8.001, 7.587, 21.232], [4.652, 3.378, 16.643], [0.998, 6.221, 22.699], [6.244, 6.176, 20.753], [4.477, 2.225, 19.081], [9.722, 5.885, 18.605], [6.256, 8.705, 20.95], [2.751, 6.18, 20.749], [9.802, 7.227, 17.062], [6.344, 4.554, 16.815], [7.996, 0.963, 22.737], [1.003, 9.018, 22.766], [1.0, 0.962, 22.727], [9.947, 0.872, 18.714], [4.503, 7.588, 21.229], [7.996, 6.221, 22.708], [7.93, 3.26, 17.26], [4.554, 7.301, 19.115], [9.561, 4.489, 17.167], [10.83, 3.606, 15.071], [9.743, 6.177, 20.75], [8.005, 9.018, 22.771], [7.851, 4.694, 18.846], [4.197, 4.925, 17.99], [1.223, -0.247, 18.642], [2.75, 4.929, 22.338], [6.237, 7.202, 17.153], [7.996, 2.335, 21.263], [1.036, 2.227, 19.047], [7.965, 8.392, 17.427], [9.748, 4.929, 22.34], [2.763, 7.676, 17.271], [8.04, 7.22, 19.107], [6.254, -0.333, 22.354], [2.754, 0.924, 20.774], [0.777, 3.358, 17.012], [9.751, 8.706, 20.948], [2.754, -0.333, 22.352], [4.416, -0.341, 18.959], [2.856, 0.975, 18.478], [4.541, 8.848, 17.346], [0.749, 9.09, 15.582], [5.948, 6.245, 14.571], [8.819, 5.642, 14.669], [4.543, 3.627, 14.617], [8.046, 1.616, 13.319], [2.176, 0.603, 14.416], [6.628, 1.53, 11.685], [10.028, 7.488, 14.639], [10.351, 8.402, 12.572], [8.028, 8.694, 15.472]]}, "run_times": ["melt and quench of 2 cells with the learned potential PET-MAD, 64 runs (153 atoms): 1,870 to 5,090 s each on 4 vCPUs (AMD EPYC, Intel Xeon).", "r²SCAN relaxation, 128 runs (153 atoms): 103 to 1,250 s each on 16 vCPUs (AMD EPYC, Intel Xeon).", "HSE06 single point, 4 runs (153 atoms): 381 to 768 s each on 16 vCPUs (AMD EPYC, Intel Xeon)."]}